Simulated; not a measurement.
{"formula": "BaMn3Fe3O11", "space_group": "Cmcm", "property": "band gap and magnetic moments under pressure", "method": {"name": "r²SCAN+U (U = 1.7 eV on Mn and 2.5 eV on Fe), from cells of slightly less and more volume with the shape and atoms relaxed, at 0 K", "program": "dft", "known_error": "In our tests of r²SCAN on nine mostly stiff crystals without moments, the gap's dE/d ln V was on average 1.0 eV from the measured one and its dE/dP 7 meV per GPa, though a soft crystal's error per GPa can be many times that, and those tests say nothing of a magnet's slopes."}, "notes": ["The remaining notes are on the crystal's structure and ground state.", "In our tests on oxides, the gap in r²SCAN with a U missed measured ones by 0.5 eV on average, and was about as often too wide as too narrow.", "r²SCAN+U can choose the wrong magnetic order, or give one to a crystal that really has none."], "caution": "Some of these results are doubtful; see the notes after them.", "values": {"gap_slope_with_pressure_meV_per_GPa": 8.0, "gap_slope_with_log_volume_eV": -1.46, "least_direct_gap_slope_with_log_volume_eV": -1.58, "log_moment_slope_with_log_volume": 0.28, "hydrostatic_bulk_modulus_GPa": 182}, "structure": {"cell": {"a": 5.744, "b": 10.237, "c": 13.212}, "sites": [["Ba", "4c", 0, 0.1639, 0.25], ["Mn", "4a", 0, 0, 0], ["Mn", "8d", 0.25, 0.25, 0], ["Fe", "4c", 0, 0.8278, 0.25], ["Fe", "8f", 0, 0.4986, 0.6442], ["O", "4c", 0, 0.646, 0.25], ["O", "8f", 0, 0.1847, 0.5833], ["O", "8f", 0, 0.3209, 0.0779], ["O", "8g", 0.2297, 0.4254, 0.25], ["O", "16h", 0.237, 0.0911, 0.0741]], "relaxed_in": "r²SCAN+U (U = 1.7 eV on Mn and 2.5 eV on Fe)", "starting_structure": "a calculated one from the Materials Project"}, "ground_state": {"method": "r²SCAN+U", "program": "dft", "energy_above_hull_meV_per_atom": 0, "band_gap_eV": 0.87, "magnetic_order": "ferrimagnetic"}, "notes_on_the_results": {"notes": ["With 2% less and more volume (steps of 0.02 in ln V), and the shape and atoms relaxed, in the same magnetic order, the pressure changes by +3.81 and −3.47 GPa, which is a bulk modulus of 182 GPa. Each 1% of volume changes a by 0.28%, b by 0.27% and c by 0.45%.", "The r²SCAN+U gap changes by +28 meV when squeezed and by −30 meV when stretched, so dE/d ln V is −1.46 eV and dE/dP is 8.0 meV per GPa.", "The least direct gap changes by +30 meV when squeezed and by −33 meV when stretched, so its dE/d ln V is −1.58 eV and its dE/dP is 8.7 meV per GPa.", "The integral of the spin density's size, which is 1.32 μB per atom, changes by −0.56% when squeezed and by +0.57% when stretched, so d ln m/d ln V is 0.28. The net moment doesn't change.", "Its elastic constants give a hydrostatic bulk modulus of 173 GPa instead, so the modulus and any slopes are rough.", "The remaining notes are on the crystal's structure and ground state.", "The crystal's relaxation began in space group Cmc2_1 with 36 atoms in the primitive cell, and ended within 0.03 Å of the higher symmetry of space group Cmcm."]}, "run_times": {"this_property": ["r²SCAN+U relaxation in a fixed cell, 6 runs (36 atoms, 147 k-points, spin-polarised): from 91 s (2 steps) to 5.2 min (6 steps) on 16 vCPUs, summing to 16 min.", "r²SCAN+U single point with band energies, 3 runs (36 atoms, 147 k-points, spin-polarised): from 2.1 min (bands at 53 k-points) to 3.2 min (bands at 54 k-points) on 16 vCPUs (Intel Xeon), summing to 8.1 min.", "Together these used 6.5 vCPU-hours."]}}